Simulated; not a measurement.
{"formula": "ZrTi2InB", "space_group": "P4/mmm", "property": "Bader charges", "method": {"name": "r²SCAN, with Bader's analysis of the density", "program": "our DFT code", "known_error": "In our tests on over 100 crystals, our DFT code's and VASP's mean charges of an element differed by 0.01 e in the median, and by about 0.3 e at most, in perchlorates, where our DFT code's match a calculation with all the electrons."}, "notes": ["A Bader charge is not an oxidation state: in a salt it's usually smaller, and in an alloy it also counts how the atoms share the space.", "Our own script averages the atoms' charges, and gives any maximum of the density on a bond between two like atoms of a non-metal or metalloid to those atoms.", "Electrons between the atoms, as in an electride, count as an atom's unless the density has a maximum there."], "caution": "The crystal's structure or ground state is in some doubt; see the notes after the results.", "structure": {"cell": {"a": 4.368, "c": 4.601}, "sites": [["Zr", "1a", 0, 0, 0], ["Ti", "2e", 0, 0.5, 0.5], ["In", "1c", 0.5, 0.5, 0], ["B", "1b", 0, 0, 0.5]], "relaxed_in": "r²SCAN", "starting_structure": "a calculated one from the Alexandria database"}, "values": {"mean_charges_e": {"Zr": 1.38, "Ti": 1.25, "In": -1.5, "B": -2.37}, "mean_basin_volumes_Å3": {"Zr": 15.5, "Ti": 12.3, "In": 30.9, "B": 16.9}}, "ground_state": {"method": "r²SCAN", "program": "our DFT code", "energy_above_hull_meV_per_atom": 73, "magnetic_order": "antiferromagnetic"}, "notes_on_the_results": {"notes": ["The remaining notes are on the crystal's structure and ground state.", "Only some starts reach its moments, and DFT often gives such a metal moments that the real one lacks, so this one's may not be real.", "In its magnetic order, a distortion strains the crystal by up to 0.3%, which is averaged out in the structure that is given."]}, "run_times": {"this_property": ["Our DFT code, r²SCAN single point with Bader charges (10 atoms, 8×8×8 k-mesh, spin-polarised): 36 s on 16 vCPUs (AMD EPYC)."]}}